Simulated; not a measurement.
{"subject": "Segregation of Ti in place of Mo to the (114)[1-10] symmetric tilt boundary of MoSi2 (C11b)", "series": ["Guests in place of Mo at the (114)[1-10] symmetric tilt boundary of MoSi2 (C11b), in which the guest changes", "Ti in place of Mo at the grain boundaries of MoSi2 (C11b), in which the boundary changes"], "method": "Plane-wave PAW r²SCAN, at a cutoff of 450 eV, with no spin–orbit coupling, zero-point energy or entropy. The periodic cell has 144 sites and one guest for every 0.81 nm² of the boundary, 9.1 Å from its images. Its size is fixed, and its second boundary, whose atoms are held, is 12.0 Å away. The learned potential PET-MAD proposed forms at the boundary from 38 starts. r²SCAN relaxed 5 of those forms, mostly the likeliest to be lowest. The perfect crystal, in a cell of 81 sites, was searched likewise. Throughout, the perfect crystal included, the guest replaces one Mo atom. It may prefer another sort of site, which isn't compared here. A guest beside a vacancy wasn't tried, and a large one may lie lower there. Relaxations ran to 0.015 eV/Å, looser than the program's default, on 4 k-points with a Gaussian smearing of 0.25 eV. Each energy is a single point on 29 k-points, at a smearing of 0.15 eV, with a search for lower electronic states, extrapolated to no smearing. In those the program solves a few k-points and interpolates to the rest, which isn't its default, and the search's trials take a coarser mesh. The other cells' meshes are about as dense. The other methods are such single points on r²SCAN's lowest structures, scaled to their own volume of MoSi2: PBEsol (330 eV, lengths × 0.9978) and RPBE (330 eV, lengths × 1.0101). Neighbours are an element's atoms up to 1.25 times as far as its nearest. A segregation energy is a form's energy less that of the guest's lowest form in the perfect crystal, so a negative one means that the boundary binds it. The perfect crystal's lowest form was also relaxed in r²SCAN in a cell of 432 sites. That changes its lowest energy by -0.06 eV in r²SCAN, -0.03 eV in PBEsol and -0.03 eV in RPBE, and the segregation energies count from there. Whether the guest would dissolve or precipitate isn't tested.", "known_errors": "In our tests on 6 cases in conducting compounds, twice the area moved the lowest segregation energy by 0.03 eV on average (3% of the mean size, and at most 0.05 eV), and the change in the work of separation by 0.02 eV on average (2% of the mean size, and at most 0.03 eV). Harder searches on other potentials found a form over 0.05 eV lower, in the bulk or at the boundary, in 1 of 20 random cases, and on the faces in 1 of 20. The wider cells were of NiAl, RuAl and TiN, the searches were in those, ZrN and TaN, and neither had a silicide or an antisite. In MoSi2 and WSi2 a defect's energy can converge slowly with the cell's size. So a weak binding's sign may differ at a lower coverage. ", "lab_check": "Too few measurements could be compared to pass or fail our segregation energies in conducting compounds. Against the only one, a loosely measured free energy in NiAl, r²SCAN bound the guest too strongly, by 438% of the measured size.", "clean_boundary": {"method": "r²SCAN", "crystal": "C11b", "disorientation_deg": 81.73, "energy_J_m2": 1.927, "excess_volume_A": 0.18, "work_of_separation_J_m2": 3.55, "roomiest_hole_radius_A": 2.0, "roomiest_hole_radius_in_the_bulk_A": 1.73, "repeat_in_coincidence_cells": 1, "found_by": "A search of 1,201 trials on interatomic potentials, ranked by the learned PET-MAD, varied the grains' slide, the boundary's number of atoms and its repeat, at the crystal's composition. r²SCAN relaxed the lowest candidates, and this is the lowest of those that ended soundly, or the simplest that ties with it."}, "in_the_perfect_crystal": [{"form": "in place of Mo", "r²SCAN": {"site_without_the_guest": {"neighbours": "10 Si at a mean 2.60 Å and 4 Mo at a mean 3.20 Å", "Voronoi_volume_A3": 13.3}, "guest_to_neighbours_A": {"Si": [2.59, 2.59, 2.6, 2.6, 2.6, 2.6, 2.6, 2.6, 2.6, 2.6], "Mo": [3.22, 3.22, 3.22, 3.22]}, "guest_Voronoi_volume_A3": 13.2, "largest_move_of_the_host_A": 0.03, "guest_Bader_charge_e": 1.18, "guest_Hirshfeld_moment_muB": 0.0}, "PBEsol": {"guest_Hirshfeld_moment_muB": 0.0}, "RPBE": {"guest_Hirshfeld_moment_muB": 0.0}}], "at_the_boundary": [{"form": "in place of Mo, 0.5 Å from the plane", "such_places_per_nm2": 3.69, "r²SCAN": {"site_without_the_guest": {"neighbours": "10 Si at a mean 2.65 Å and 4 Mo at a mean 3.29 Å", "Voronoi_volume_A3": 14.2}, "guest_to_neighbours_A": {"Si": [2.55, 2.55, 2.58, 2.64, 2.67, 2.68, 2.7, 2.7, 2.73, 2.84], "Mo": [3.03, 3.06, 3.42, 3.54]}, "guest_Voronoi_volume_A3": 14.4, "largest_move_of_the_host_A": 0.11, "guest_Bader_charge_e": 1.26, "guest_Hirshfeld_moment_muB": 0.0, "segregation_energy_eV": -0.69}, "PBEsol": {"guest_Hirshfeld_moment_muB": 0.0}, "RPBE": {"guest_Hirshfeld_moment_muB": 0.0}}, {"form": "in place of Mo, 2.1 Å from the plane", "such_places_per_nm2": 3.69, "r²SCAN": {"site_without_the_guest": {"neighbours": "9 Si at a mean 2.60 Å and 5 Mo at a mean 3.22 Å", "Voronoi_volume_A3": 14.0}, "guest_to_neighbours_A": {"Si": [2.49, 2.56, 2.57, 2.58, 2.61, 2.66, 2.66, 2.68, 2.72], "Mo": [3.03, 3.13, 3.2, 3.27, 3.39]}, "guest_Voronoi_volume_A3": 14.1, "largest_move_of_the_host_A": 0.05, "guest_Bader_charge_e": 1.21, "guest_Hirshfeld_moment_muB": 0.0, "segregation_energy_eV": -0.47}}, {"form": "in place of Mo, 1.1 Å from the plane (the roomiest site)", "such_places_per_nm2": 3.69, "r²SCAN": {"site_without_the_guest": {"neighbours": "8 Si at a mean 2.57 Å and 5 Mo at a mean 3.27 Å", "Voronoi_volume_A3": 14.4}, "guest_to_neighbours_A": {"Si": [2.45, 2.48, 2.53, 2.63, 2.64, 2.67, 2.68, 2.77], "Mo": [3.04, 3.16, 3.21, 3.33, 3.58]}, "guest_Voronoi_volume_A3": 15.0, "largest_move_of_the_host_A": 0.14, "guest_Bader_charge_e": 1.23, "guest_Hirshfeld_moment_muB": 0.0, "segregation_energy_eV": -0.36}}, {"form": "in place of Mo, 2.6 Å from the plane", "such_places_per_nm2": 3.69, "r²SCAN": {"site_without_the_guest": {"neighbours": "10 Si at a mean 2.64 Å and 4 Mo at a mean 3.21 Å", "Voronoi_volume_A3": 13.9}, "guest_to_neighbours_A": {"Si": [2.52, 2.58, 2.58, 2.6, 2.63, 2.63, 2.63, 2.66, 2.69, 2.99], "Mo": [3.17, 3.21, 3.23, 3.24]}, "guest_Voronoi_volume_A3": 14.1, "largest_move_of_the_host_A": 0.05, "guest_Bader_charge_e": 1.24, "guest_Hirshfeld_moment_muB": 0.0, "segregation_energy_eV": -0.16}}, {"form": "in place of Mo, 3.5 Å from the plane (the tightest site)", "such_places_per_nm2": 3.69, "r²SCAN": {"site_without_the_guest": {"neighbours": "10 Si at a mean 2.61 Å and 4 Mo at a mean 3.20 Å", "Voronoi_volume_A3": 13.4}, "guest_to_neighbours_A": {"Si": [2.51, 2.56, 2.6, 2.6, 2.61, 2.62, 2.62, 2.64, 2.64, 2.73], "Mo": [3.17, 3.21, 3.22, 3.23]}, "guest_Voronoi_volume_A3": 13.4, "largest_move_of_the_host_A": 0.04, "guest_Bader_charge_e": 1.21, "guest_Hirshfeld_moment_muB": 0.0, "segregation_energy_eV": -0.12}}], "lowest_form": {"segregation_energy_eV": {"r²SCAN": -0.69, "PBEsol": -0.64, "RPBE": -0.63}, "agreement": "The methods agree on the sign. In r²SCAN, PBEsol and RPBE the boundary binds the guest. They span 0.06 eV, or 9% of the largest."}, "cohesion": {"method": "The cell is parted at the weakest cut that was found for the clean boundary (others may be as weak) by 13 Å of vacuum, with a dipole correction, and relaxed. The change in the work of separation is the guest's energy on the faces less that in its lowest form at the boundary (Rice and Wang's measure), so a positive one strengthens it and a negative one embrittles it. This is ideal brittle parting, with no plasticity, and it matters only as far as the guest gathers there. r²SCAN relaxed 2 of the potential's forms on the faces.", "lab_check": "Too few measurements could be compared to pass or fail our changes to cohesion in conducting compounds. r²SCAN had the right sign for 0 of 2 guests that mechanical tests find to strengthen NiAl's boundaries, or for 2 of 2 with the guest left where the cut finds it. No other compound was checked.", "doubts": ["Some of these results are doubtful; see the notes after them."], "with_the_guest_in_its_lowest_form_on_or_just_under_either_face": {"form": "in place of Mo, 0.3 Å beneath the outermost plane of a face that ends in Mo and Si", "r²SCAN": {"site_without_the_guest": {"neighbours": "6 Si at a mean 2.51 Å and 2 Mo at a mean 3.17 Å"}, "guest_to_neighbours_A": {"Si": [2.45, 2.55, 2.57, 2.61, 2.61, 2.66], "Mo": [3.15, 3.16]}, "largest_move_of_the_host_A": 0.62, "guest_Bader_charge_e": 1.21, "guest_Hirshfeld_moment_muB": 0.19, "change_in_work_function_eV": -0.09, "segregation_energy_eV": -1.04}, "PBEsol": {"guest_Hirshfeld_moment_muB": 0.0}, "RPBE": {"guest_Hirshfeld_moment_muB": 0.0}, "change_in_work_of_separation_eV_per_guest": {"r²SCAN": -0.35, "PBEsol": -0.39, "RPBE": -0.35}, "at_this_coverage": {"r²SCAN": {"J_m2": -0.07, "percent_of_the_clean_work": -1.9}}, "agreement": "The methods agree on the sign. In r²SCAN, PBEsol and RPBE it lowers the work of separation of the boundary. They span 0.04 eV, or 10% of the largest."}, "with_the_guest_left_where_that_cut_finds_it": "the same form", "notes_on_the_results": {"doubts": ["In r²SCAN, on the faces, the cell without the guest is magnetic, which may be an artefact.", "So its faces are metastable, and the value of a guest that disturbs them is unsure by up to about 0.4 eV."]}}, "structure": {"about": "The lowest form at the boundary, relaxed in r²SCAN, in Å, from the guest outwards. The boundary is normal to z.", "cell": [[6.792, -5.982, 0.0], [6.792, 5.982, 0.0], [0.0, 0.0, 24.034]], "atoms": "Ti 0.00 0.00 0.00; Si 2.10 0.86 1.15; Si -0.38 -2.46 0.57; Si -0.82 2.42 -0.31; Si -2.27 0.65 -1.18; Si -0.21 -0.82 2.54; Si 0.32 -0.99 -2.47; Si -0.16 1.73 2.07; Si 2.34 0.67 -1.19; Si 0.35 1.63 -2.16; Si -2.44 0.82 1.20; Mo -1.89 -1.76 -1.58; Mo 2.01 -1.66 1.60; Mo -2.51 -1.68 1.61; Mo 2.62 -1.76 -1.58; Si 1.51 -3.48 -0.24; Si -1.95 -0.11 -3.58; Si 1.91 3.57 0.52; Si 2.07 0.02 3.58; Si -2.46 0.01 3.59; Mo -1.98 2.45 -3.06; Si 2.57 -0.11 -3.58; Si -2.63 3.60 0.52; Mo 2.08 2.59 3.04; Mo 0.33 4.22 -1.58; Mo 4.54 0.08 0.02; Si 3.80 2.49 -0.24; Mo -0.18 -3.39 3.06; Mo -4.58 0.09 0.04; Mo -0.24 4.31 1.57; Mo 0.30 0.76 -4.54; Mo -0.19 0.89 4.53; Mo 0.28 -3.52 -3.08; Mo -2.45 2.60 3.03; Mo 2.56 2.47 -3.08; Si -4.23 -1.01 -2.45; Si -4.23 1.65 -2.15; Si 4.33 -0.83 2.54; Si 4.37 1.74 2.09; Si 2.07 -2.53 4.03; Si -1.97 -2.63 -4.02; Si 0.29 3.34 -4.01; Si -0.14 -5.13 1.18; Si -0.18 3.44 4.01; Si -0.19 -1.67 5.04; Si 0.29 -1.78 -5.02; Si -2.45 -2.54 4.02; Si -4.68 1.75 2.09; Si -4.73 -0.83 2.54; Si 0.06 -5.30 -1.20; Si 2.56 -2.64 -4.02; Si 4.84 -1.00 -2.46; Si 4.85 1.64 -2.15; Si -1.97 1.62 -5.48; Si 2.08 1.74 5.51; Mo -4.24 0.76 -4.52; Si 2.56 1.63 -5.49; Si -2.45 1.74 5.51; Mo 4.34 0.89 4.52; Mo -1.97 -0.94 -6.02; Mo 2.08 -0.83 6.00; Mo -2.45 -0.83 6.01; Mo -4.72 0.89 4.53; Mo 2.56 -0.95 -6.02; Mo 4.82 0.75 -4.53; Si -4.23 -1.78 -5.01; Si -1.97 4.19 -5.01; Si 4.34 -1.67 5.03; Si -0.18 -4.24 5.51; Si 0.29 2.47 -6.51; Si 0.28 -0.10 -6.98; Si -0.18 0.02 7.00; Si 0.29 -4.36 -5.48; Si -0.18 2.58 6.53; Si -4.71 -1.67 5.04; Si -6.49 -0.11 -3.57; Si 6.60 0.02 3.58; Si 2.08 -3.40 6.54; Si -1.98 -3.51 -6.51; Si -2.44 -3.40 6.54; Si 2.55 -3.51 -6.51; Mo 0.29 5.04 -6.01; Mo -0.18 5.15 6.00; Mo -0.17 -2.53 7.50; Mo 0.28 -2.66 -7.50; Si -4.25 -0.10 -6.98; Si 4.35 0.01 7.00; Si -1.99 0.76 -8.00; Si 2.09 0.86 8.00; Si -2.44 0.86 8.00; Si 2.54 0.76 -8.00; Mo -1.98 3.32 -7.49; Si -4.71 0.01 7.00; Si 4.81 -0.10 -6.98; Mo 2.09 3.45 7.50; Mo 2.55 3.32 -7.49; Mo -2.44 3.46 7.50; Si -1.99 -1.79 -8.44; Si 2.09 -1.67 8.44; Si -2.44 -1.67 8.44; Si 2.54 -1.79 -8.44; Mo -0.16 1.75 8.94; Mo 0.27 1.62 -8.98; Si 0.28 4.19 -8.43; Si -0.18 4.31 8.44; Si -0.17 -5.12 8.00; Si 0.28 -0.94 -9.48; Si 0.27 -5.22 -8.00; Si -0.17 -0.76 9.55; Mo -4.26 1.62 -8.98; Mo 4.37 1.75 8.94; Mo -4.69 1.75 8.94; Mo 4.80 1.62 -8.98; Si 2.07 2.56 9.86; Si -2.03 2.46 -9.93; Si -4.25 -0.94 -9.48; Si -0.20 -3.42 9.86; Si -2.46 2.56 9.86; Si 2.49 2.46 -9.93; Si 4.36 -0.76 9.55; Si 0.23 -3.52 -9.93; Mo -1.96 -0.10 -10.42; Mo 2.07 -0.02 10.44; Si 4.81 -0.94 -9.48; Si -4.69 -0.76 9.55; Mo -2.46 -0.02 10.44; Mo 2.57 -0.10 -10.43; Si -2.22 -2.45 10.82; Si -2.03 -2.61 -10.84; Si 2.31 -2.45 10.82; Si 0.23 3.37 -10.84; Si 0.05 3.53 10.82; Si 2.50 -2.61 -10.84; Si 0.44 0.63 -11.51; Si -1.41 1.75 11.79; Mo 0.10 -1.84 -11.99; Si -4.09 0.63 -11.51; Mo -6.49 -0.10 -10.42; Si 3.11 1.75 11.79; Mo 6.60 -0.02 10.44; Si 4.96 0.63 -11.51; Si 0.85 -4.23 11.79; Mo -4.43 -1.84 -11.99; Mo 4.63 -1.84 -11.99"}, "run_times": ["relaxations with the learned potential PET-MAD, which propose the guest's sites, 3 runs (81 to 144 atoms): 56 to 113 s each on 16 vCPUs (AMD EPYC, Intel Xeon).", "r²SCAN relaxation, 13 runs (81 to 144 atoms): 53 to 2,877 s each on 8 vCPUs (AMD EPYC, AMD EPYC 9755, Intel Xeon).", "r²SCAN single point, with a search for lower electronic states, in the DFT code, 4 runs (81 atoms): 231 to 467 s each on 8 vCPUs (AMD EPYC).", "PBEsol stresses of the perfect crystal, for its lattice, in the DFT code (3 atoms): 20 s on 16 vCPUs (AMD EPYC).", "PBEsol single point, with a search for lower electronic states, in the DFT code, 4 runs (81 atoms): 114 to 191 s each on 8 vCPUs (AMD EPYC, Intel Xeon).", "RPBE stresses of the perfect crystal, for its lattice, in the DFT code (3 atoms): 19 s on 16 vCPUs (AMD EPYC).", "RPBE single point, with a search for lower electronic states, in the DFT code, 4 runs (81 atoms): 134 to 219 s each on 8 vCPUs (AMD EPYC, Intel Xeon).", "r²SCAN single point, with a search for lower electronic states, in the DFT code, 5 runs (144 to 432 atoms): 26 to 109 s each on one H100.", "r²SCAN single point, with a search for lower electronic states, in the DFT code, 5 runs (144 atoms): 420 to 1,392 s each on 16 vCPUs (AMD EPYC, AMD EPYC 9755, Intel Xeon).", "PBEsol single point, with a search for lower electronic states, in the DFT code, 3 runs (144 atoms): 152 to 583 s each on 16 vCPUs (AMD EPYC, Intel Xeon).", "RPBE single point, with a search for lower electronic states, in the DFT code, 3 runs (144 atoms): 178 to 1,711 s each on 16 vCPUs (AMD EPYC, AMD EPYC 9755).", "r²SCAN relaxation, in which at least one calculation stopped for want of memory, 2 runs: 1,134 to 9,447 s each on 8 vCPUs (Intel Xeon).", "r²SCAN relaxation, 2 runs (144 to 432 atoms): 17 to 33 s each on one H100.", "r²SCAN relaxation (144 atoms): 476 s on 16 vCPUs (AMD EPYC).", "PBEsol single point, with a search for lower electronic states, in the DFT code, 3 runs (144 to 432 atoms): 24 to 30 s each on one H100.", "RPBE single point, with a search for lower electronic states, in the DFT code, 3 runs (144 to 432 atoms): 31 to 33 s each on one H100.", "rev-vdW-DF2 stresses of the perfect crystal, for its lattice, in the DFT code (3 atoms): 36 s on 16 vCPUs (Intel Xeon).", "rev-vdW-DF2 single point, with a search for lower electronic states, in the DFT code, 2 runs (81 atoms): 227 to 248 s each on 8 vCPUs (AMD EPYC, Intel Xeon).", "rev-vdW-DF2 single point, with a search for lower electronic states, in the DFT code, 2 runs (432 atoms): 33 to 35 s each on one H100."]}